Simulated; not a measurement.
{"formula": "Ni8Ge2Sb", "space_group": "C2/m", "property": "Bader charges", "method": {"name": "r²SCAN, with Bader's analysis of the density", "program": "our DFT code", "known_error": "In our tests on over 100 crystals, our DFT code's and VASP's mean charges of an element differed by 0.01 e in the median, and by about 0.3 e at most, in perchlorates, where our DFT code's match a calculation with all the electrons."}, "notes": ["Sites are numbered by element in the order of the structure's list, and are given only where an element's atoms differ by 0.05 e or more.", "A Bader charge is not an oxidation state: in a salt it's usually smaller, and in an alloy it also counts how the atoms share the space.", "Our own script averages the atoms' charges, and gives any maximum of the density on a bond between two like atoms of a non-metal or metalloid to those atoms.", "Electrons between the atoms, as in an electride, count as an atom's unless the density has a maximum there.", "The values leave out spin–orbit coupling."], "structure": {"cell": {"a": 13.138, "b": 3.668, "c": 5.843, "beta": 110.83}, "sites": [["Ni", "4i", 0.0926, 0, 0.4692], ["Ni", "4i", 0.1773, 0, 0.9255], ["Ni", "4i", 0.3349, 0, 0.7596], ["Ni", "4i", 0.4653, 0, 0.2711], ["Ge", "4i", 0.2977, 0, 0.3291], ["Sb", "2a", 0, 0, 0]], "relaxed_in": "r²SCAN", "starting_structure": "a calculated one from the Alexandria database"}, "values": {"mean_charges_e": {"Ni": -0.07, "Ge": 0.14, "Sb": 0.26}, "charges_of_unlike_sites_e": {"Ni1": -0.06, "Ni2": -0.09, "Ni3": -0.03, "Ni4": -0.09}, "mean_basin_volumes_Å3": {"Ni": 11.2, "Ge": 12.7, "Sb": 16.9}}, "ground_state": {"method": "r²SCAN", "program": "our DFT code", "energy_above_hull_meV_per_atom": 71, "magnetic_order": "none"}, "run_times": {"this_property": ["Our DFT code, r²SCAN single point with Bader charges (11 atoms, 648 k-points): 48 s on 16 vCPUs (Intel Xeon)."]}}